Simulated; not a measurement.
{"property": "capture of carriers at a defect's level", "host": "rutile TiO₂", "formula": "TiO2", "space_group": "P4_2/mnm", "defect": "Ag on a site of Ti", "symbol": "Ag_Ti", "level": "(0/-1)", "method": "Every value is calculated by DFT, and not measured, in our plane-wave PAW DFT code. Each is under its method's name: the screened hybrid HSE06; DD-r²SCAN, which is r²SCAN with a share of 1/ε∞ = 0.143 of unscreened exact exchange; the middle-range hybrid HISS; or plain r²SCAN, whose gap is too narrow. The cell has 144 sites, on r²SCAN's lattice, with one mean-value k-point and smooth cutoffs centred on 510 eV (HSE06 and HISS) and 540 eV (DD-r²SCAN and r²SCAN). Each charge's start came from a search of many sites, shapes and spins in r²SCAN and HSE06. HSE06 relaxed those starts. To find two states that a downhill path joins, one charge's structure is then given the other charge and relaxed. Each method relaxed both states at those spins, and followed each along the line through the minima, with closed shells kept unpolarised. Lower electronic states were searched for at both minima's structures, and not at the other points. The points take a looser SCF tolerance than the default, which moved a test's energy by under 0.2 meV. Where the carrier leaves its orbital on the defect, the difference of the two curves is extended as a straight line. Levels have Kumagai and Oba's correction (Phys. Rev. B 89, 195205), and count from that method's own band edges. The ions beyond the cell are added, as a second vibration that a point charge displaces, to the relaxation energies, Huang–Rhys factors, light, barriers and cross-sections. Cross-sections follow Alkauskas, Yan and Van de Walle (Phys. Rev. B 90, 075202), on each method's anharmonic curves. All take HSE06's electron–phonon coupling with the bands within 26 meV of the edge, uncorrected for the cell's charge, and a point charge's Sommerfeld factor at HSE06's harmonic mean mass. That analysis is by our own code. There is no spin–orbit coupling, dispersion term, vibrational entropy or narrowing of the gap by vibrations.", "lab_check": {"result": "This kind missed most of the marks that were set before it was compared with measurements. Only its levels passed. The figures are HSE06's, mostly for Si, Ge and GaN, and no gate oxide or silicon nitride was checked.", "levels": "Passed in HSE06 and DD-r²SCAN, and missed in the other two. 55 of 57 were found, and missed by 0.13 eV on average (10% of the gap), and by up to 0.67. DD-r²SCAN's missed by 0.13, HISS's by 0.18 and r²SCAN's by 0.28. Differences within a host missed by 0.14 eV, which is 90% of their mean size, though those over 0.2 eV had the right sign in 93% of pairs. The only three in oxides (Ga₂O₃ and ZnO) were all about 0.4 eV too shallow (34 to 71% of their depth). HSE06's gaps of GaN and AlN are 8% too narrow, and the other hybrids' 5 to 16% too wide. Oxides' gaps may be further off.", "relaxation_energies": "Missed. 20 were too large by 0.17 eV on average (53% of the measured mean), as an offset and not a factor, and the other hybrids' were larger still. In GaN about 0.07 eV of that comes from how the measured ones are defined. Changes within a host were good to 28%, and those over 0.1 eV had the right sign in 96% of pairs. Ten phonon energies were 37% too low, largely as they leave out the ions beyond the cell.", "light": "Missed. All 16 energies were too low, by 0.45 eV on average (17%; DD-r²SCAN's missed by 12% and HISS's by 11%) and by up to 1.3 in ZnO, though changes over 0.2 eV within a host all had the right sign. Ten widths in GaN were within 11% on average, but their order was unreliable.", "cross_sections": "Missed badly. 30 of 44 got a value. The 16 that release under three times their relaxation energy were off by a median factor of 10, and by up to 10⁵. The other 14 were off by a median factor of about 6,000, and by up to 10¹⁰ or more, nearly all too low, as were all 7 at attractive centres.", "barriers": "Missed. The cross-sections' own had a value for only 11, which missed by 0.02 eV on average, or as much as their size. Of the 16 classical barriers on the curves, 8 were under 0.1 eV, and the rest were 0.12 to 2.3 eV. So a high barrier or a small cross-section here doesn't show that the real capture is slow."}, "known_error": "A random sample, of 69 levels of 25 defects, was repeated in HSE06 in a cell about twice as large, at one k-point. In gaps over 2 eV the levels moved by 0.3% of the gap on average, the relaxation energies by 1.5% of their mean and the barriers by 5% of theirs. In narrower gaps those were 1.3%, 7% and 27%, the last mostly in a few cases. Cross-sections typically moved under twofold, but at worst by over 10⁵ (in Ge). By the later, fuller set of those repeats, about one in nine distances between the minima, and one in seven Huang–Rhys factors, moved by 10% or more. Searching 26 crossings in all coordinates changed their barriers by about 20% of their mean, and lowered 5 by over 0.1 eV. In a small cell, VASP's HSE06 repeated 172 sums of the two relaxation energies to 0.3% of their mean in the wider gaps, and to 0.5% in the narrower. In one more it ended in another electronic state, and was 55% higher. A barrier that rests on an extended curve is rough. Searching 47 defects again, with three times the random moves, found a state that was over 0.1 eV lower at 5 of their 154 stable charges (3%), all in oxides.", "definitions": "Q is the mass-weighted distance along the straight line from the higher charge's minimum (x = 0) to the lower's (x = 1). A charge's relaxation energy is its energy at the other's structure above its own minimum. Its phonon energy is from the cell's curvature along Q about that minimum, and its Huang–Rhys factor counts the phonons in its relaxation. A barrier on the curves is the least classical energy at which the two states meet, with the carrier at its band's edge. Tunnelling or a crossing off the line can make a real activation energy far lower, and a repulsive centre's field adds to it. Marcus's is (released − λ)²/4λ, for the mean relaxation energy λ, where the two are within twofold. A capture is inverted if it releases more than the final charge's relaxation energy. Light's energies are vertical ones, between the level and that band's edge. They're given where they lie in the gap and both charges keep the carrier on the defect, and don't show that it glows. A width is at half height, for a Gaussian. It takes one vibration along the line for all those in the cell, and so is narrower than they would give wherever soft and stiff ones both take part. A cross-section is for direct capture by many phonons alone, into one final structure, and is the coefficient over √(3kT/m), with the density-of-states mass. It leaves out capture through excited or hydrogen-like states, other vibrations, Auger capture and light, so a real one can be far larger. The carrier is taken to be in its band, though many oxides trap holes by themselves. A host's atom between the sites, with an empty site beside it, has sometimes just swung aside by about 1 Å, with its bonds whole. A small v is a vacancy.", "notes_with_values_in_HSE06_unless_they_name_another_method": ["This host has a very soft polar vibration, so its values depend more than most on the cell and the lattice.", "In this host HSE06 traps a hole with no defect, about 0.23 eV from its band's edge, and an electron about 0.21 eV from its own. So a defect binds one only by as much as its level is deeper than that.", "Some of these results are doubtful; see the notes after them."], "band_gap_eV": {"HSE06": 3.42, "DD-r²SCAN": 3.47, "HISS": 4.16, "r²SCAN": 2.22}, "level_above_valence_band_eV": {"HSE06": 0.77, "DD-r²SCAN": 0.88, "HISS": 1.07, "r²SCAN": 0.35}, "distance_between_the_minima_u½Å": {"HSE06": 1.46, "DD-r²SCAN": 1.23, "HISS": 1.13, "r²SCAN": 1.11}, "longest_move_of_an_atom_Å": {"HSE06": 0.12, "DD-r²SCAN": 0.11, "HISS": 0.13, "r²SCAN": 0.1}, "part_of_each_relaxation_energy_from_ions_beyond_the_cell_eV": 0.26, "states": [{"charge": 0, "net_spin_μB": 1, "structure_in_HSE06": "One Ag lies on a 6-fold site of Ti, with 6 O at 2.00 to 2.09 Å.", "relaxation_energy_eV": {"HSE06": 0.81, "DD-r²SCAN": 0.78, "HISS": 0.91, "r²SCAN": 0.63}, "phonon_energy_meV": {"HSE06": 47, "DD-r²SCAN": 54, "HISS": 66, "r²SCAN": 53}, "Huang_Rhys_factor": {"HSE06": 15.0, "DD-r²SCAN": 12.0, "HISS": 13.0, "r²SCAN": 9.7}}, {"charge": -1, "net_spin_μB": 0, "structure_in_HSE06": "One Ag lies on a 6-fold site of Ti, with 6 O at 2.02 to 2.22 Å.", "relaxation_energy_eV": {"HSE06": 0.84, "DD-r²SCAN": 0.81, "HISS": 0.95, "r²SCAN": 0.68}, "phonon_energy_meV": {"HSE06": 49, "DD-r²SCAN": 56, "HISS": 68, "r²SCAN": 55}, "Huang_Rhys_factor": {"HSE06": 15.0, "DD-r²SCAN": 13.0, "HISS": 13.0, "r²SCAN": 11.0}}], "electron_capture": {"reaction": "Ag_Ti(0) + e⁻ → Ag_Ti(-1)", "centre": "neutral", "energy_released_eV": {"HSE06": 2.65, "DD-r²SCAN": 2.6, "HISS": 3.08, "r²SCAN": 1.87}, "barrier_rests_on_an_extended_curve_in": "HSE06, HISS and r²SCAN", "barrier_on_the_curves_eV": {"HSE06": "over 0.6", "DD-r²SCAN": "over 0.6", "HISS": 1.24, "r²SCAN": 0.54}, "Marcus's_barrier_eV": {"HSE06": 1.0, "DD-r²SCAN": 1.02, "HISS": 1.26, "r²SCAN": 0.56}, "emitted_light_eV": {"HSE06": 1.8, "DD-r²SCAN": 1.79, "HISS": 2.14, "r²SCAN": 1.18}, "its_width_at_0_K_eV": {"HSE06": 0.54, "DD-r²SCAN": 0.55, "HISS": 0.63, "r²SCAN": 0.51}, "absorbed_light_that_frees_the_carrier_eV": {"DD-r²SCAN": 3.38, "HISS": 3.99}, "direct_multiphonon_cross_section_at_300_K_cm²": {"HISS": 3.6e-24, "r²SCAN": 4.5e-20}, "in_HSE06": {"coupling_eV_per_u½Å": 0.01, "coupling_taken_at": "Ag_Ti(-1)", "Sommerfeld_factor_at_300_K": 1.0}}, "hole_capture": {"reaction": "Ag_Ti(-1) + h⁺ → Ag_Ti(0)", "centre": "attractive", "energy_released_eV": {"HSE06": 0.77, "DD-r²SCAN": 0.88, "HISS": 1.07, "r²SCAN": 0.35}, "barrier_rests_on_an_extended_curve_in": "DD-r²SCAN", "barrier_on_the_curves_eV": {"HSE06": 0.0, "DD-r²SCAN": 0.0, "HISS": 0.01, "r²SCAN": 0.04}, "Marcus's_barrier_eV": {"HSE06": 0.0, "DD-r²SCAN": 0.0, "HISS": 0.01, "r²SCAN": 0.04}, "emitted_light_eV": {"DD-r²SCAN": 0.09, "HISS": 0.17}, "absorbed_light_that_frees_the_carrier_eV": {"HSE06": 1.61, "DD-r²SCAN": 1.68, "HISS": 2.02, "r²SCAN": 1.03}, "doubts_on_the_cross_section": "The coupling along the line is very weak, as it is where symmetry forbids it, so other vibrations, or a band just past the edge, may carry the capture. An attractive centre often captures much faster through its hydrogen-like states.", "direct_multiphonon_cross_section_at_300_K_cm²": {"HSE06": 2e-18, "DD-r²SCAN": 1.4e-18, "HISS": 1e-18, "r²SCAN": 3.4e-19}, "its_range_among_the_hybrids_in_decades": 0.3, "in_HSE06": {"coupling_eV_per_u½Å": 0.0005, "coupling_taken_at": "Ag_Ti(0)", "Sommerfeld_factor_at_300_K": 1.3, "coefficient_at_300_K_cm³_per_s": 1.4e-11, "cross_section_cm²": {"150 K": 3.3e-18, "450 K": 1.4e-18}, "its_activation_energy_near_300_K_eV": -0.02}}, "agreement_between_methods": {"the_level_lies": {"in the gap's lower half": "HSE06, DD-r²SCAN, HISS and r²SCAN"}, "the_lower_barrier_on_the_curves_is": {"the hole's": "HISS and r²SCAN"}, "the_electron's_capture_is": {"inverted": "HSE06, DD-r²SCAN, HISS and r²SCAN"}, "the_hole's_capture_is": {"not inverted": "HSE06 and r²SCAN", "inverted": "DD-r²SCAN and HISS"}, "range_of_λ_among_the_hybrids_as_percent_of_its_mean": 15}, "atoms_in_HSE06": {"orbital_that_takes_the_carrier": "By Löwdin's projections at x = 0.5 and one k-point, which can make like atoms differ, it has 34% on Ag1 (mostly d), 14% on O5 (mostly p) and 13% on O6 (mostly p), and 2% on the half of the atoms that is furthest from the defect.", "bonds_and_near_distances_that_change_most_Å_from_0_to_-1": ["O5–Ag1 2.092 → 2.216", "O6–Ag1 2.095 → 2.208", "Ti3–O5 1.904 → 1.816", "O7–Ti4 1.990 → 1.908", "O5–Ti2 1.893 → 1.814", "O6–Ti1 1.893 → 1.814"], "columns": "atom | place at x = 0, in Å from the defect's middle | move to x = 1, in Å | moments at x = 0 and 1, in μB | Bader charges likewise", "nearest_atoms": ["Ag1 | 0.00 0.00 0.00 | 0.00 0.00 0.00 | 0.39 0.00 | 1.53 1.35", "O1 | 0.90 -0.91 1.54 | 0.01 0.00 0.01 | 0.04 0.00 | -1.05 -1.08", "O2 | -0.91 0.91 -1.54 | -0.01 0.01 -0.01 | 0.03 0.00 | -1.06 -1.08", "O3 | -0.91 0.90 1.54 | -0.01 0.01 0.01 | 0.04 0.00 | -1.06 -1.08", "O4 | 0.91 -0.91 -1.54 | 0.01 0.00 -0.01 | 0.04 0.00 | -1.06 -1.08", "O5 | 1.48 1.48 0.00 | 0.08 0.09 0.00 | 0.17 0.00 | -1.10 -1.12", "O6 | -1.48 -1.48 0.00 | -0.09 -0.08 0.00 | 0.16 0.00 | -1.10 -1.12", "Ti1 | -2.32 -2.30 -1.49 | -0.01 -0.02 0.02 | 0.01 0.00 | 2.46 2.44", "Ti2 | 2.32 2.31 -1.48 | 0.01 0.02 0.02 | 0.01 0.00 | 2.46 2.44", "Ti3 | 2.31 2.36 1.47 | 0.01 -0.01 -0.01 | 0.01 0.00 | 2.45 2.44", "O7 | 3.21 3.21 0.00 | 0.04 0.04 0.00 | 0.01 0.00 | -1.23 -1.23", "Ti4 | 4.63 4.61 0.00 | 0.00 -0.03 0.00 | 0.01 0.00 | 2.46 2.45"]}, "curves_in_HSE06": {"columns": "x | Q in u½Å | the cell's energy in eV above its own minimum, of Ag_Ti(0) | of Ag_Ti(-1). Brackets mark a point that the curve leaves out, as one charge's electrons are changing their state there or before it, and a dash one that wasn't obtained.", "points": ["-2.69 | -3.92 | (3.539) | –", "-1.56 | -2.27 | (1.347) | (3.506)", "-1.03 | -1.50 | 0.606 | 2.346", "-0.50 | -0.73 | 0.142 | 1.301", "0.00 | 0.00 | 0.000 | 0.584", "0.25 | 0.36 | 0.035 | 0.331", "0.50 | 0.73 | 0.139 | 0.148", "0.75 | 1.09 | 0.312 | 0.037", "1.00 | 1.46 | 0.553 | 0.000", "1.48 | 2.16 | (0.939) | 0.144", "1.98 | 2.89 | – | 0.608", "2.48 | 3.62 | – | 1.410", "2.99 | 4.36 | – | 2.612"]}, "repeats": {"HSE06_in_78_sites_at_one_k_point": {"level_above_valence_band_eV": 0.78, "distance_u½Å": 1.86, "relaxation_energies_eV": [0.81, 0.86], "barriers_eV": {"electron": 0.94, "hole": 0.0}, "sum_of_that_cell's_own_two_relaxation_energies_at_those_structures_eV": {"HSE06 in our DFT code": 1.042, "HSE06 in VASP 6.6.1, at 600 eV": 1.038, "the RPA on HSE06's orbitals, in our DFT code, for which one k-point is rough, above all in a narrow gap": 1.017}}, "HSE06_in_324_sites_at_one_k_point": {"level_above_valence_band_eV": 0.78, "distance_u½Å": 3.76, "relaxation_energies_eV": [0.82, 0.87], "barriers_eV": {"electron": 1.02, "hole": 0.0}, "cross_sections_at_300_K_cm²": {"electron": "under 1e-24", "hole": 1.3e-18}}, "electron's_barrier_in_HSE06_by_a_search_in_all_coordinates_eV": "0.93, by extrapolation", "hole's_barrier_in_HSE06_by_a_search_in_all_coordinates_eV": "0.00"}, "host_crystal": {"primitive_cell_Å": ["0.0000 0.0000 2.9532", "4.5962 0.0000 0.0000", "0.0000 4.5962 0.0000"], "supercell_matrix": [[3, 0, 2], [-3, 2, 0], [-3, 0, 2]], "nearest_image_Å": 12.8, "means_over_directions_in_r²SCAN": {"optical_permittivity": 7.0, "static_permittivity": 562.0, "mean_longitudinal_optical_phonon_meV": 95}, "masses_of_one_band_and_valley_in_HSE06": {"electron": {"density_of_states": 0.89, "harmonic_mean": 0.84}, "hole": {"density_of_states": 2.6, "harmonic_mean": 2.6}}}, "notes_on_the_results": {"notes_with_values_in_HSE06_unless_they_name_another_method": ["This Ag_Ti(0) lies 0.08 eV above the lowest that was found at that charge, and so is metastable. The level between the two charges' lowest states is at 0.85 eV from the valence band's edge.", "In the search for starts Ag_Ti(-1) had another spin within 0.1 eV, so its spin is undecided.", "In r²SCAN the curves leave out one or more points at or between the minima, from where the energy or slope breaks from their trend, so barriers beyond that are less sure."]}, "run_times": ["HSE06 relaxation and search for lower electronic states in our DFT code, 3 runs (144 atoms): 31 to 37 s each on one H100.", "HSE06 in our DFT code: both charges' relaxations, the points of both curves, and the searches for lower electronic states, 3 runs (78 to 324 atoms): 144 to 1,139 s each on one H100.", "HSE06 relaxation of the perfect supercell, and band edges in the primitive cell, in our DFT code (144 atoms): 18 s on one H200.", "HSE06 electron–phonon couplings with the band edges in our DFT code, 2 runs (144 to 324 atoms): 117 to 625 s each on one H100.", "DD-r²SCAN in our DFT code: both charges' relaxations, the points of both curves, and the searches for lower electronic states (144 atoms): 280 s on one H100.", "DD-r²SCAN relaxation of the perfect supercell, and band edges in the primitive cell, in our DFT code (144 atoms): 30 s on one H200.", "HISS in our DFT code: both charges' relaxations, the points of both curves, and the searches for lower electronic states (144 atoms): 285 s on one H100.", "HISS relaxation of the perfect supercell, and band edges in the primitive cell, in our DFT code (144 atoms): 29 s on one H100.", "r²SCAN in our DFT code: both charges' relaxations, the points of both curves, and the searches for lower electronic states (144 atoms): 1,134 s on 32 vCPUs (AMD EPYC 9755).", "r²SCAN relaxation of the perfect supercell, and band edges in the primitive cell, in our DFT code (144 atoms): 14 s on 32 vCPUs (AMD EPYC).", "HSE06 relaxation of the perfect supercell, and band edges in the primitive cell, in our DFT code, 2 runs (78 to 324 atoms): 12 to 20 s each on one H100.", "HSE06 search for the two states' crossing in all coordinates, in our DFT code, 2 runs (144 atoms): 319 to 652 s each on one H100.", "two points in the RPA on HSE06's orbitals in our DFT code, in the small cell, 2 runs (78 atoms): 114 to 182 s each on one H100."]}